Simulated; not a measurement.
{"formula": "Ba(SCN)Cl·H2O", "space_group": "Pnma", "property": "spin–orbit splittings at the band edges", "method": {"name": "r²SCAN with spin–orbit coupling", "program": "dft", "known_error": "In our tests on 11 semiconductors with no atom heavier than tellurium, r²SCAN's split-off energies were typically 5% under the measured ones (in Carrier and Wei, arXiv:cond-mat/0403409), while its gaps are usually too narrow, and its spin splittings have had only one test against measurement (Sakano et al., arXiv:1205.3005)."}, "notes": ["The bands, and so the gap, were made self-consistent with spin–orbit coupling, with no atom moved.", "The crystal has an inversion, which with time reversal keeps every level twofold, so no band's spins are split.", "Coordinates of k are in the reciprocal axes of the conventional cell.", "The remaining notes are on the crystal's structure and ground state.", "The gap in r²SCAN+rVV10 is typically 20 to 30% too narrow, by our tests."], "structure": {"cell": {"a": 5.849, "b": 4.732, "c": 19.899}, "sites": [["Ba", "4c", 0.2392, 0.25, 0.0834], ["C", "4c", 0.1847, 0.25, 0.8528], ["O", "4c", 0.1654, 0.25, 0.2174], ["N", "4c", -0.0083, 0.25, 0.869], ["H", "8d", 0.1122, 0.0882, 0.2431], ["S", "4c", 0.4529, 0.25, 0.8298], ["Cl", "4c", 0.2389, 0.25, 0.4774]], "relaxed_in": "r²SCAN+rVV10", "starting_structure": "a calculated one from the Materials Project"}, "values": {"r²SCAN_gap_without_the_coupling_eV": 5.31, "r²SCAN_gap_with_the_coupling_eV": 5.31, "valence_top_at": "zone-boundary point k = (0.5, 0.5, 0)", "conduction_bottom_at": "near k = (0, 0.21, 0)", "valence_spin_splitting_meV": 0, "valence_spin_splitting_coefficient_α_eV_Å": 0, "conduction_spin_splitting_meV": 0, "conduction_spin_splitting_coefficient_α_eV_Å": 0}, "ground_state": {"method": "r²SCAN+rVV10", "program": "dft", "energy_above_hull_meV_per_atom": 105, "magnetic_order": "none"}, "notes_on_the_results": {"notes": ["Without the coupling, neither edge is a threefold level that lies clear of the other bands, so no split-off energy is given."]}, "run_times": {"this_property": ["r²SCAN single point (32 atoms, 16 k-points): 27 s on 4 vCPUs (AMD EPYC).", "r²SCAN single point (32 atoms, 64 k-points): 15 s on 16 vCPUs (AMD EPYC).", "r²SCAN single point with band energies, 3 runs (32 atoms, 16 k-points): from 11 s (bands at 33 k-points) to 17 s (bands at 43 k-points) on 16 vCPUs (AMD EPYC), summing to 40 s.", "r²SCAN single point with band energies (32 atoms, 16 k-points, bands at 4 k-points): 18 s on 4 vCPUs (AMD EPYC).", "r²SCAN+SOC single point with band energies (32 atoms, 16 k-points, with a search for the band edges over many further k-points): 25 s on 16 vCPUs (AMD EPYC).", "Together these used 24 vCPU-minutes."]}}